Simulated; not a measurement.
{"formula": "Ca2GeO4", "space_group": "Pnma", "property": "point defect", "of": {"defect": "Cl on O's site", "site": ["O", "8d", 0.1637, 0.5438, 0.2837]}, "method": {"name": "HSE06 supercell at one k-point, with the atoms relaxed from where r²SCAN left them after a search in PBEsol, and corrected for its size, with r²SCAN's changes of energy in a larger supercell of 280 atoms", "program": "VASP 6.6.1, with our DFT code for the band gap and the permittivities, and pydefect 0.10.1 for the correction", "known_error": "Twenty donors' levels were 0.13 eV from measured ones on average, but the eight deeper than 0.1 eV were 0.3 off and the worst 1.2; those tests had no larger supercell and no relaxation in the hybrid."}, "notes": ["Only the nearest neighbours are listed, so longer bonds may be left out. An element's sites are numbered in the order in which the structure lists them.", "The remaining notes are on the crystal's structure and ground state.", "The gap in r²SCAN is typically 20 to 30% too narrow, by our tests."], "caution": "Some of these results are doubtful; see the notes after them.", "values": {"host_band_gap_eV": 5.49, "stable_charges": [1, -1], "transition_levels": [{"charges": "+1/-1", "above_valence_band_eV": 4.1, "below_conduction_band_eV": 1.39}]}, "structure": {"cell": {"a": 11.388, "b": 6.778, "c": 5.238}, "sites": [["Ca", "4a", 0, 0, 0], ["Ca", "4c", 0.2204, 0.25, 0.4922], ["Ge", "4c", 0.4039, 0.25, 0.9303], ["O", "4c", 0.0461, 0.25, 0.7124], ["O", "4c", 0.4072, 0.25, 0.2634], ["O", "8d", 0.1637, 0.5438, 0.2837]], "relaxed_in": "r²SCAN", "starting_structure": "a measured one from the Crystallography Open Database"}, "ground_state": {"method": "r²SCAN", "program": "our DFT code", "energy_above_hull_meV_per_atom": 0, "magnetic_order": "none"}, "notes_on_the_results": {"notes": ["Charges from +1 to −1 were calculated, in a supercell of 112 atoms whose images lie 12.5 Å apart. There, at one mean-value k-point, away from Γ, VASP relaxed 36 defect structures with PBEsol, and then, with r²SCAN, the best at each charge that the defect held. A relaxation stops, often at its first step in the second functional, once it is predicted to gain under 4 meV more in the first or 8 meV in the second, and that gain is counted. One that runs out of steps may have up to 50 meV left. The size correction (after Kumagai and Oba) uses a static permittivity of 7.6 to 8.1 by axis. Each of three sites of O had its own search through the charges. The numbers here are for the site O3, on which the defect costs least in r²SCAN, to within 0.05 eV, at a charge of −1.", "VASP then relaxed the perfect cell and three of the defect's structures in HSE06, on the same lattice. The perfect cell's atoms moved by up to 0.01 Å, which gained 0.04 eV, and the defect's structures were given the same moves beforehand. The valence-band top is the perfect cell's highest level, moved by r²SCAN's step from its k-point to the true top. The gap of 5.49 eV is HSE06's by our DFT code on r²SCAN's structure, plus the 0.03 eV by which relaxing widened it at the cell's k-point.", "With r²SCAN, VASP also relaxed the states that are stable or nearly so in a larger supercell, of 280 atoms whose images lie 16.9 Å apart, and corrected them likewise. That changed their energies by −0.02 eV at +1, +0.01 eV at 0 and +0.02 eV at −1. HSE06 wasn't run in that cell, and its energies at those charges are given the same changes.", "As the Fermi level rises through the gap, the defect's charge goes from +1 to −1. (+1/−1) lies 4.10 eV above the valence-band top and 1.39 eV below the conduction-band bottom. It takes more than one electron at once (negative U), and there the charge 0 lies 0.27 eV higher.", "Counting from the valence-band top, the study from r²SCAN's energies, in HSE06's gap of 5.46 eV on r²SCAN's structure, has (+1/−1) at 3.97 eV.", "At a charge of +1, it has 1 Ge at 2.28 Å and 3 Ca at 2.65 to 2.78 Å, where O had 1 Ge at 1.76 Å and 3 Ca at 2.37 to 2.46 Å. At a charge of −1, it has 5 Ca at 2.57 to 3.08 Å, 4 O at 2.70 to 3.05 Å and 1 Ge at 2.86 Å, where O had 1 Ge at 1.76 Å and 3 Ca at 2.37 to 2.46 Å (of which 1 Ge is now 3.32 Å away), and lies 1.8 Å off the site.", "The defect's own relaxation in HSE06 gained 0.00 eV at +1, 0.01 eV at 0 and 0.01 eV at −1.", "The following capture's numbers are only for information, and aren't settled, since one of its two states isn't counted as stable. At a charge of −1 the defect can capture a hole from the valence-band top, which frees 3.83 eV. The atoms then move, by 4.8 amu^½ Å in mass-weighted distance, and give 1.42 eV to phonons, so the emission peaks at 2.40 eV. Of that relaxation, 0.35 eV is the correction for the cell's size, mostly for the ions' polarisation beyond it. The motion and its forces are only those within the cell. By the forces that set off that motion, the phonons' mean energy is 55 meV, and so the Huang–Rhys factor is 26. That makes the band 0.66 eV wide at half its height in the cold, and 0.74 eV at 300 K. The two states' parabolas cross 1.0 eV up, which is the classical barrier to capture without light. Any error in HSE06's gap passes into these energies. This capture is at the level (0/−1), 3.83 eV above the valence-band top and 1.67 eV below the conduction-band bottom. That isn't among the levels above, since the state at a charge of 0 misses being stable by 0.27 eV where it comes nearest. In that state, with one unpaired electron and 61% of the atoms' spin on one Ge and one O, it has 3 Ca at 2.53 to 2.81 Å, 3 O at 2.85 to 3.06 Å and 2 Ge at 2.90 to 3.09 Å, where O had 1 Ge at 1.76 Å and 3 Ca at 2.37 to 2.46 Å, and lies 1.1 Å off the site.", "The levels on the other sites are only for information, and are from r²SCAN's energies in the first supercell, counted from HSE06's valence-band top. On O1 it costs 0.49 eV more in mid-gap, and has (+1/−1) at 3.76 eV. On O2 it costs 1.11 eV more in mid-gap, and has (+1/−1) at 4.49 eV.", "HSE06 often makes so wide a gap too narrow, by a few tenths of an eV or, in the widest, by over 2 eV, so levels may lie further from one edge or both than is given, and one just inside the true gap may be missed.", "The remaining notes are on the crystal's structure and ground state.", "Learned potentials relaxed some other structures of this formula and put them higher, and DFT didn't calculate them, so one may still be lower."]}, "run_times": {"this_property": ["Our DFT code, r²SCAN single point (28 atoms, 24 k-points): 15 s on 4 vCPUs (AMD EPYC).", "Our DFT code, HSE06 single point with band energies (28 atoms, 18 k-points, bands at 6 k-points): 3.6 min on 16 vCPUs (AMD EPYC).", "Our DFT code, r²SCAN single point with band energies (28 atoms, 64 k-points, bands at 4 k-points): 23 s on 16 vCPUs (AMD EPYC).", "Our DFT code, r²SCAN DFPT Γ-point phonons, permittivity and Born charges with their ground state (28 atoms, 24 k-points, further k-points of its own for the field's response): 71 s on 16 vCPUs (AMD EPYC).", "pydefect, finite-size charge corrections, 38 runs: 2 to 4 s each on 4 vCPUs, summing to 93 s.", "Its runs, timed or not, include those on the perfect crystal, and the semilocal search for the defect's structures."]}}